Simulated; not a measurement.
{"material": "amorphous Hf₉₂Si₈ oxide", "nominal_atomic_percent": {"Hf": 30.67, "O": 66.67, "Si": 2.67}, "how_its_cells_were_made": "The learned potential PET-MAD-S 1.6 cooled 6 melts of about 100 atoms (starting temperature 4100 to 4500 K) at 90 to 99 K/ps, with its pressure corrected to DFT's, to 45% of their starting temperature, and then to 300 K in a few ps. VASP, in r²SCAN+rVV10 without spin, then relaxed each glass's atoms and volume at 0 K. Springs kept the hot anions from pairing. So fast a quench leaves more disorder than a real glass has, and the composition may really crystallise or unmix.", "cell": "Number 2 of 6. One cell's values scatter about the glass's.", "atoms_in_the_cell": {"Hf": 31, "O": 66, "Si": 2}, "structure": {"method": "A learned potential's quench, last relaxed in r²SCAN+rVV10 by our DFT code.", "cubic_cell_side_angstrom": 10.62, "positions_angstrom": {"Hf": [[7.29, 6.06, 6.26], [2.12, 7.02, 4.8], [7.52, 4.42, 2.83], [7.5, 9.77, 6.75], [5.57, 7.49, 8.83], [0.54, 9.77, 7.37], [3.95, 1.66, 2.31], [10.6, 2.51, 1.89], [10.38, 4.59, 4.61], [2.6, 4.49, 2.3], [9.1, 0.91, 9.82], [1.65, 9.39, 1.93], [3.49, 4.5, 8.38], [2.28, 6.85, 10.56], [4.7, 4.23, 4.78], [1.87, 1.77, 4.92], [4.65, 9.94, 0.06], [8.08, 4.72, 9.22], [0.53, 4.22, 9.61], [4.18, 9.42, 4.38], [9.37, 8.08, 4.49], [6.85, 7.75, 2.08], [1.89, 1.3, 10.27], [10.58, 6.34, 7.33], [9.42, 1.51, 5.26], [9.98, 6.3, 1.61], [8.86, 8.31, 9.5], [4.11, 0.28, 7.54], [9.2, 10.47, 2.26], [5.21, 5.15, 0.48], [6.21, 2.17, 10.12]], "O": [[4.7, 9.28, 8.79], [0.0, 2.47, 10.4], [9.48, 4.29, 2.21], [10.02, 4.42, 8.03], [8.79, 1.58, 1.27], [2.45, 9.83, 7.5], [3.55, 8.02, 5.66], [10.35, 1.26, 3.47], [3.49, 6.08, 1.3], [0.46, 8.05, 5.93], [3.21, 1.52, 6.27], [6.92, 3.84, 0.68], [7.6, 8.0, 5.68], [3.08, 0.2, 1.17], [5.37, 8.54, 3.18], [8.08, 2.68, 9.3], [1.22, 5.49, 5.95], [1.67, 5.77, 8.76], [0.56, 0.38, 1.23], [3.42, 2.93, 3.87], [2.06, 2.53, 1.4], [9.1, 9.79, 0.3], [8.64, 3.51, 4.49], [5.53, 10.11, 6.2], [5.42, 1.07, 1.03], [8.47, 6.5, 3.11], [2.98, 8.67, 0.26], [2.22, 3.13, 9.13], [5.69, 1.87, 8.0], [0.58, 0.56, 5.96], [2.62, 0.33, 3.64], [3.33, 5.52, 3.99], [8.04, 9.05, 3.05], [4.93, 3.78, 9.52], [5.62, 6.54, 7.14], [4.24, 3.64, 1.51], [4.03, 6.22, 9.47], [10.56, 9.13, 3.12], [6.08, 2.97, 3.17], [1.2, 5.12, 0.83], [0.26, 2.93, 5.66], [8.56, 6.45, 8.05], [5.14, 0.67, 3.73], [6.62, 6.0, 9.8], [1.05, 3.6, 3.37], [5.99, 2.47, 5.52], [0.57, 0.42, 9.08], [7.79, 0.99, 3.95], [9.1, 10.07, 8.2], [7.21, 8.56, 8.37], [9.33, 6.11, 5.62], [6.47, 5.19, 4.64], [0.73, 7.72, 0.96], [0.05, 7.97, 8.63], [8.51, 7.39, 0.69], [3.76, 0.92, 9.48], [7.19, 4.09, 7.26], [5.87, 8.33, 0.37], [0.47, 6.35, 3.48], [7.06, 0.42, 9.78], [6.18, 5.84, 2.12], [9.1, 9.95, 5.5], [4.02, 4.28, 6.56], [7.95, 1.42, 6.74], [9.56, 5.28, 10.41], [2.63, 8.37, 3.33]], "Si": [[6.76, 2.52, 6.99], [6.36, 1.66, 4.1]]}}, "density": {"method": "The volume that VASP's r²SCAN+rVV10 gave after the learned potential's quench.", "known_error": "It was 4% from the measured density (root mean square) in 45 oxide glasses and dense films.", "g_per_cm3": 9.21}, "thermal_conductivity": {"method": "Calculated by the harmonic theory of Allen and Feldman, in r²SCAN+rVV10 without spin, by our plane-wave PAW DFT code. That relaxed the cell's atoms again at its volume, to 0.003 eV/Å, and found its force constants by perturbation theory, at 500 eV and Γ. They were interpolated to 4×4×4 wavevectors, with the long-ranged forces of the Born charges. A mode's diffusivity sums its couplings to the others by the heat flux, and we gave that sum's delta function a Gaussian's standard deviation of 1.2 meV, which is four spacings of the lower half of the modes. The modes have Bose–Einstein statistics, and the structure is frozen at every temperature. Anharmonicity, the long free paths of sound waves, any electrons' heat and a film's interfaces are left out.", "known_error": "It usually reads low, and it failed its check on films. For about 55 bulk oxide glasses at room temperature, it gave a median 0.8 of the measured value, and 0.65 to 1.1 for eight in ten. About a quarter of those were measured as diffusivities, which we multiplied by our own heat capacities. For 19 oxide and nitride films the median was 0.8 too, but that range was 0.5 to 1.6, and it predicted the changes between one laboratory's films no better than assuming none. In–Zn and In–Ga–Zn oxides read 0.45 to 0.75, and no oxide of Hf or Zr could be checked. Other temperatures are nearly unchecked, and the cold values can be much lower still, as Si₃N₄'s was at 100 K.", "at_300_k_w_per_m_k": 0.849, "along_x_y_and_z_at_300_k_w_per_m_k": [0.833, 0.869, 0.843], "by_temperature_w_per_m_k": {"100 K": 0.413, "150 K": 0.574, "200 K": 0.696, "250 K": 0.785, "300 K": 0.849, "400 K": 0.928, "500 K": 0.972, "600 K": 0.999}}, "dielectric_response": {"method": "Perturbation theory in r²SCAN+rVV10 by our DFT code, on a shifted 2×2×2 mesh, with the ions' part from the harmonic modes at Γ. One soft mode can dominate that part in a cell.", "known_error": "These weren't themselves checked against measurements. In 356 oxide cells both constants were a median 2% above those of a method in VASP, whose static constant erred by about 25% against measured oxides. That one was 1.6 to 1.8 times too high for five of nine films with much La or Zr, and only 0.4 to 0.6 of the four highest measured constants, those of Nb₂O₅, SrTa₂O₆, LaLuO₃ and a bismuth borate.", "electronic_dielectric_constant": 4.32, "static_dielectric_constant": 18.8, "mean_born_charges_e": {"Hf": 4.99, "O": -2.45, "Si": 3.66}}, "run_times": ["r²SCAN+rVV10 relaxation, perturbation theory with a field and Allen–Feldman sums in our DFT code (99 atoms): 800 s on 16 vCPUs (AMD EPYC)."]}